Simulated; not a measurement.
{"material": "amorphous SiO₂/largely crystalline HfO₂ with an oxide layer of 75% Ge and 25% Gd", "family": "dipole layers between amorphous silica and largely crystalline hafnia", "design": {"dopant": "Gd", "codopant": "Ge", "share": 75}, "added_cations_1e14_per_cm2": {"Gd": 1.81, "Ge": 5.44}, "method": "Learned potentials made this structure. NEP89 quenched the two films, and PET-MAD relaxed them, and then, with every mass set to 25 u, melted the middle of the stack at 5000 K, held it at 3200 K for 4.5 ps, cooled it to 1400 K in 9 ps and then to 100 K, and relaxed it. r²SCAN in VASP at 420 eV (PAW, Γ point, dipole correction) then relaxed it for up to 12 steps, towards 0.12 eV/Å. Atoms tagged 0 stayed where the potentials put them, and those tagged 2 moved as one body. A threshold shift is the vacuum step of a blank, which is the same stack with a layer of HfO₂, less this stack's. The learned potential is poor for open 4f shells, so it melted Y in place of Gd, and only the DFT relaxation tells the two apart. There Gd is trivalent, with its 4f electrons held in the core, so their levels are left out of the gap. Our DFT code has no PAW file of Eu, Gd or Yb with 4f in the core, so VASP calculated these cells. The undoped ones are our DFT code's.", "check_against_measurements": "This method missed its check: for six elements, differences between mean shifts were 0.32 V off, where 0.25 was allowed and predicting no change gives 0.44. That supports a large change's direction, and not its size. The other quantities are unchecked. Measured with Gd alone, in other stacks: about −0.35 V from a cap of unknown dose, though +0.11 V without the gate's silicon overlayer (Caraveo-Frescas et al., Applied Physics Letters, 2012). No measured shift was compared for Ge.", "limits": "There is no silicon channel, gate metal or fixed charge, and the layer was put at the interface by hand. The potentials have no explicit long-range electrostatics. PET-MAD's energies favour large dipoles more than r²SCAN's do, so it probably exaggerates differences between layers. The slab's free faces can set its gap. The melt's height is fixed by an assumed volume for each oxide, which the added thickness mostly repeats.", "note": "This is one small glass. Its step scatters from glass to glass by 0.6 to 1.2 V, depending on the layer, so only the mean of many is a prediction. A state's shares are of its weight inside VASP's PAW spheres, and another division would give other shares.", "zero_of_the_shifts": "The blank only adds HfO₂ to HfO₂, which should shift nothing, yet its vacuum step lies 0.26 ± 0.05 V from that of the stack with no layer, for an unknown cause. So the zero of these shifts is unsure by about that much, and those from the blank were mostly more negative than the measured ones. This layer's mean shift is negative from the blank and positive from the stack with no layer, so the calculation doesn't show which way it moves a threshold.", "threshold_shift_of_all_cells_V": {"mean": -0.176, "standard_error": 0.08, "cells": 125, "mean_from_the_stack_with_no_layer": 0.092}, "r2SCAN": {"vacuum_step_hafnia_less_silica_eV": -1.849, "slab_gap_eV": 3.586, "highest_filled_state_shares": {"Si": 0.02, "O": 0.98, "Hf": 0.0, "Ge": 0.0, "Gd": 0.0}, "lowest_empty_state_shares": {"Si": 0.0, "O": 0.16, "Hf": 0.82, "Ge": 0.02, "Gd": 0.0}, "threshold_shift_V": -0.068, "largest_force_left_eV_per_angstrom": 0.089, "dopants": {"Gd": {"effective_coordination_number": 5.27, "oxygen_bond_angstrom": 2.297, "share_of_its_oxygens_on_Si": 0.4, "share_of_its_oxygens_on_Hf": 0.4}, "Ge": {"effective_coordination_number": 4.3, "oxygen_bond_angstrom": 1.792, "share_of_its_oxygens_on_Si": 0.21, "share_of_its_oxygens_on_Hf": 0.75}}, "Si_O_Si_bridges": 43, "oxygens_on_one_Si": 10, "O_O_bonds": 0}, "structure_from_the_learned_potentials": {"cell_angstrom": [10.5, 10.5, 29.0], "elements": "Si Si O O Si O Si O O O O O Si O O O Si O O O O Si O O Si O O O O O Si O O O O O O Si O O Si O O O Si O O O O O O Si O Si O O O Si O Si Si O Si Si Si Si Si O Si O Si O O O O Hf O Hf O O Hf O O Hf Hf Hf O Hf Hf O Hf O O O O O O O O Hf Hf O O O Hf Hf O Hf O O O O O Hf O O Hf Hf O O O Hf O O O O O Hf O O O Hf Hf O O O O Hf Hf Hf O O O O O Ge O O O Ge O Ge Gd Gd Ge O Ge O O O O O O Ge O O O", "tags": "11101100101010010100111100111001100011101110011100100000011110100000011022212222111112112111122221212221221222112112221111211121112221221121212111111111111111111111111", "positions_angstrom": [[8.976, 8.014, 11.208], [10.31, 2.67, 11.73], [9.768, 7.597, 9.858], [8.092, 8.083, 7.703], [0.059, 2.369, 8.946], [7.31, 8.265, 16.89], [3.524, 4.917, 7.728], [3.116, 3.634, 6.784], [2.814, 9.794, 10.884], [4.098, 6.416, 5.237], [3.503, 6.108, 11.646], [0.769, 2.7, 5.808], [2.59, 2.1, 12.347], [2.774, 8.664, 6.207], [2.64, 6.227, 7.37], [7.711, 1.329, 9.564], [5.498, 5.743, 5.869], [10.043, 3.279, 10.219], [1.29, 6.825, 5.281], [4.812, 10.078, 5.801], [4.041, 7.82, 9.668], [4.185, 6.244, 10.148], [9.933, 7.891, 12.494], [4.529, 10.174, 13.019], [6.309, 0.128, 5.995], [5.06, 5.32, 7.376], [5.22, 8.434, 14.846], [2.54, 8.516, 13.141], [3.433, 5.017, 9.347], [6.863, 2.955, 7.438], [2.055, 2.389, 6.764], [5.29, 2.166, 9.307], [2.217, 0.714, 13.092], [10.346, 6.828, 7.622], [1.585, 2.335, 8.322], [8.13, 5.674, 8.716], [8.499, 9.549, 10.823], [6.7, 3.466, 12.323], [6.343, 1.957, 11.74], [6.619, 6.899, 5.813], [8.902, 0.518, 10.288], [10.176, 0.798, 9.297], [7.75, 6.938, 11.152], [3.594, 10.123, 8.236], [2.75, 7.057, 5.976], [7.498, 4.282, 11.119], [5.738, 5.878, 10.039], [5.205, 10.309, 10.314], [6.418, 1.572, 5.236], [9.166, 7.465, 5.381], [7.387, 3.17, 13.715], [3.431, 10.082, 6.63], [10.021, 4.987, 5.87], [7.791, 7.989, 6.096], [2.642, 0.963, 6.266], [6.151, 4.342, 5.262], [6.517, 0.387, 7.58], [3.005, 9.889, 12.503], [6.93, 10.427, 14.041], [3.915, 9.464, 9.718], [5.201, 1.397, 10.742], [9.66, 3.036, 7.791], [7.317, 5.646, 10.235], [9.029, 7.041, 8.542], [10.364, 6.546, 6.011], [6.956, 3.012, 5.805], [6.589, 1.735, 8.466], [8.534, 3.008, 5.409], [9.867, 3.431, 6.216], [9.355, 1.267, 11.686], [5.436, 10.101, 14.374], [7.341, 9.453, 5.542], [5.895, 7.488, 23.758], [8.288, 9.237, 21.751], [3.088, 0.488, 23.706], [8.831, 7.447, 17.991], [5.566, 2.238, 21.947], [9.705, 0.484, 22.236], [5.895, 0.489, 23.758], [3.038, 9.239, 21.749], [6.288, 4.751, 17.024], [0.102, 6.137, 18.003], [4.373, 1.945, 18.249], [0.374, 2.278, 19.623], [2.929, 7.822, 14.912], [7.039, 9.237, 23.336], [5.262, 5.821, 18.354], [5.942, 2.224, 19.589], [4.453, 7.488, 22.232], [4.46, 3.698, 20.038], [0.722, 9.275, 19.571], [5.128, 0.437, 20.237], [7.149, 0.567, 18.708], [5.566, 5.737, 21.946], [3.037, 2.239, 21.749], [0.646, 0.485, 23.762], [3.037, 5.741, 21.749], [4.505, 9.084, 18.094], [8.336, 3.989, 23.71], [0.923, 5.869, 19.809], [1.791, 5.735, 23.336], [5.895, 3.989, 23.76], [0.316, 9.237, 21.948], [4.936, 7.501, 20.142], [7.04, 5.737, 23.337], [1.791, 2.236, 23.336], [5.367, 4.36, 12.567], [7.04, 2.237, 23.337], [0.645, 3.986, 23.764], [3.086, 3.988, 23.704], [7.429, 7.805, 19.517], [7.954, 7.753, 14.067], [8.287, 2.239, 21.752], [3.618, 7.123, 18.479], [10.101, 3.042, 13.241], [3.087, 7.488, 23.708], [9.703, 7.486, 22.237], [4.454, 3.989, 22.232], [6.934, 3.937, 20.014], [4.039, 4.064, 16.884], [10.344, 4.127, 20.164], [6.666, 5.881, 19.922], [0.315, 5.736, 21.95], [2.687, 5.29, 18.94], [0.982, 7.132, 14.682], [2.073, 7.684, 19.591], [0.315, 2.236, 21.951], [3.543, 0.358, 17.125], [10.05, 7.454, 20.088], [2.502, 9.488, 15.914], [0.647, 7.486, 23.761], [1.792, 9.235, 23.335], [9.703, 3.986, 22.237], [10.072, 9.109, 17.938], [8.336, 7.488, 23.711], [8.337, 0.486, 23.709], [9.616, 2.103, 18.18], [5.951, 9.261, 19.505], [4.455, 0.489, 22.233], [2.605, 3.601, 15.515], [5.566, 9.239, 21.946], [10.275, 0.437, 20.215], [8.287, 5.74, 21.751], [1.016, 4.566, 15.937], [3.837, 1.925, 11.388], [3.846, 5.004, 12.937], [3.443, 5.655, 14.483], [8.793, 1.006, 16.055], [7.765, 5.616, 18.099], [3.45, 3.614, 18.598], [2.457, 6.893, 16.769], [6.801, 7.634, 15.343], [8.516, 1.355, 13.884], [0.443, 0.076, 16.397], [0.705, 6.256, 16.291], [9.54, 6.999, 15.992], [8.094, 1.534, 17.53], [4.862, 0.432, 15.642], [2.26, 1.751, 16.088], [1.825, 10.465, 18.369], [1.908, 2.84, 18.621], [1.394, 2.488, 11.403], [6.313, 5.947, 15.516], [9.745, 7.983, 14.285], [2.928, 3.376, 13.395], [6.886, 2.838, 17.474], [10.108, 9.641, 14.68]]}, "structure_after_r2SCAN": {"cell_angstrom": [10.5, 10.5, 29.0], "elements": "Si Si O O Si O Si O O O O O Si O O O Si O O O O Si O O Si O O O O O Si O O O O O O Si O O Si O O O Si O O O O O O Si O Si O O O Si O Si Si O Si Si Si Si Si O Si O Si O O O O Hf O Hf O O Hf O O Hf Hf Hf O Hf Hf O Hf O O O O O O O O Hf Hf O O O Hf Hf O Hf O O O O O Hf O O Hf Hf O O O Hf O O O O O Hf O O O Hf Hf O O O O Hf Hf Hf O O O O O Ge O O O Ge O Ge Gd Gd Ge O Ge O O O O O O Ge O O O", "tags": "11101100101010010100111100111001100011101110011100100000011110100000011022212222111112112111122221212221221222112112221111211121112221221121212111111111111111111111111", "positions_angstrom": [[8.943, 8.041, 11.173], [10.329, 2.659, 11.719], [9.768, 7.61, 9.852], [8.092, 8.083, 7.703], [0.061, 2.379, 8.943], [7.158, 8.399, 16.776], [3.524, 4.917, 7.728], [3.116, 3.634, 6.784], [2.777, 9.832, 10.846], [4.098, 6.416, 5.237], [3.517, 6.144, 11.638], [0.769, 2.7, 5.808], [2.574, 2.128, 12.33], [2.774, 8.664, 6.207], [2.64, 6.227, 7.37], [7.708, 1.352, 9.569], [5.498, 5.743, 5.869], [10.031, 3.282, 10.219], [1.29, 6.825, 5.281], [4.812, 10.078, 5.801], [4.042, 7.842, 9.662], [4.173, 6.265, 10.13], [9.876, 7.964, 12.472], [4.449, 10.204, 12.995], [6.309, 0.128, 5.995], [5.06, 5.32, 7.376], [5.037, 8.487, 14.85], [2.441, 8.551, 13.095], [3.425, 5.022, 9.347], [6.863, 2.955, 7.438], [2.055, 2.389, 6.764], [5.292, 2.163, 9.317], [2.162, 0.748, 13.064], [10.346, 6.828, 7.622], [1.585, 2.335, 8.322], [8.13, 5.674, 8.716], [8.463, 9.566, 10.777], [6.683, 3.501, 12.328], [6.344, 1.965, 11.769], [6.619, 6.899, 5.813], [8.904, 0.527, 10.262], [10.177, 0.803, 9.273], [7.738, 6.945, 11.119], [3.594, 10.123, 8.236], [2.75, 7.057, 5.976], [7.455, 4.294, 11.105], [5.722, 5.892, 10.024], [5.191, 10.315, 10.338], [6.418, 1.572, 5.236], [9.166, 7.465, 5.381], [7.417, 3.218, 13.698], [3.431, 10.082, 6.63], [10.021, 4.987, 5.87], [7.791, 7.989, 6.096], [2.642, 0.963, 6.266], [6.151, 4.342, 5.262], [6.517, 0.387, 7.58], [2.931, 9.919, 12.465], [6.814, 10.388, 14.096], [3.906, 9.478, 9.714], [5.201, 1.403, 10.758], [9.66, 3.036, 7.791], [7.296, 5.652, 10.211], [9.029, 7.041, 8.542], [10.364, 6.546, 6.011], [6.956, 3.012, 5.805], [6.589, 1.735, 8.466], [8.534, 3.008, 5.409], [9.867, 3.431, 6.216], [9.374, 1.259, 11.662], [5.294, 10.142, 14.384], [7.341, 9.453, 5.542], [5.626, 7.72, 23.691], [8.018, 9.469, 21.683], [2.818, 0.72, 23.638], [8.623, 7.635, 17.931], [5.297, 2.47, 21.88], [9.435, 0.716, 22.169], [5.625, 0.721, 23.691], [2.769, 9.471, 21.681], [6.077, 4.929, 17.036], [-0.106, 6.329, 17.98], [4.109, 2.117, 18.196], [0.078, 2.525, 19.59], [2.786, 7.921, 14.884], [6.77, 9.469, 23.268], [5.025, 6.051, 18.298], [5.655, 2.434, 19.519], [4.184, 7.72, 22.164], [4.179, 3.884, 19.983], [0.506, 9.476, 19.522], [4.87, 0.663, 20.193], [6.874, 0.726, 18.666], [5.297, 5.969, 21.879], [2.768, 2.471, 21.682], [0.376, 0.717, 23.694], [2.768, 5.973, 21.682], [4.306, 9.266, 18.074], [8.066, 4.221, 23.643], [0.695, 6.094, 19.782], [1.521, 5.967, 23.269], [5.625, 4.221, 23.692], [0.046, 9.469, 21.881], [4.704, 7.71, 20.111], [6.771, 5.969, 23.269], [1.521, 2.468, 23.269], [5.334, 4.36, 12.627], [6.77, 2.469, 23.269], [0.376, 4.218, 23.697], [2.816, 4.22, 23.637], [7.184, 8.031, 19.43], [7.828, 7.771, 13.968], [8.018, 2.471, 21.684], [3.395, 7.323, 18.461], [10.167, 3.009, 13.244], [2.818, 7.72, 23.64], [9.434, 7.718, 22.169], [4.185, 4.221, 22.165], [6.624, 4.174, 19.917], [3.798, 4.244, 16.84], [10.094, 4.369, 20.131], [6.41, 6.124, 19.86], [0.046, 5.968, 21.882], [2.435, 5.486, 18.897], [0.838, 7.268, 14.662], [1.841, 7.876, 19.566], [0.045, 2.468, 21.884], [3.36, 0.503, 17.057], [9.815, 7.673, 20.044], [2.371, 9.609, 15.832], [0.378, 7.718, 23.694], [1.522, 9.467, 23.268], [9.434, 4.218, 22.17], [9.857, 9.294, 17.907], [8.067, 7.72, 23.644], [8.067, 0.718, 23.642], [9.28, 2.355, 18.205], [5.716, 9.484, 19.495], [4.185, 0.721, 22.166], [2.419, 3.76, 15.445], [5.296, 9.471, 21.878], [10.085, 0.656, 20.158], [8.018, 5.972, 21.684], [0.844, 4.717, 15.918], [3.852, 1.956, 11.417], [3.805, 5.034, 12.931], [3.303, 5.698, 14.453], [8.608, 1.132, 16.062], [7.541, 5.825, 18.078], [3.168, 3.796, 18.534], [2.28, 7.061, 16.749], [6.669, 7.715, 15.248], [8.424, 1.302, 13.832], [0.274, 0.214, 16.345], [0.535, 6.409, 16.275], [9.382, 7.173, 15.966], [7.831, 1.694, 17.49], [4.711, 0.531, 15.605], [2.119, 1.906, 16.051], [1.66, 10.557, 18.294], [1.624, 3.006, 18.588], [1.405, 2.485, 11.339], [6.168, 6.03, 15.481], [9.605, 8.08, 14.24], [2.866, 3.42, 13.366], [6.608, 2.994, 17.449], [9.912, 9.771, 14.604]]}, "run_times": ["melt and quench of 2 cells with the learned potential PET-MAD, 64 runs (167 atoms): 2,115 to 6,260 s each on 4 vCPUs (AMD EPYC, Intel Xeon).", "r²SCAN relaxation in VASP, 127 runs (167 atoms): 898 to 16,058 s each on 16 vCPUs (AMD EPYC, Intel Xeon).", "HSE06 single point in VASP, 4 runs (167 atoms): 1,691 to 2,529 s each on 16 vCPUs (AMD EPYC).", "r²SCAN relaxation in VASP, with no result as it passed its time limit: 24,004 s on 16 vCPUs (AMD EPYC)."]}